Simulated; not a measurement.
{"title": "Al(CH₃)₃(g) → Al(CH₃)₂* + CH₃*, at the two atoms of one dimer (bare As and bare As) on InAs(001)-β2(2×4)", "sort": "dissociative adsorption", "process": "epitaxy on InAs from the vapour, or its doping, pretreatment or contamination", "equation": "Al(CH₃)₃(g) → Al(CH₃)₂* + CH₃*", "surface": "InAs(001)-β2(2×4): two As dimers on top and one in a trench. It is clean. The site is the two atoms of one dimer (As and As), which are bare. That dimer is a top one. In the equation, * marks a group on the surface.", "molecules": ["trimethylaluminium"], "series": [{"series": "dissociative adsorption, as the crystal changes (reaction: Al(CH₃)₃(g) → Al(CH₃)₂* + CH₃*; face: (001)-β2(2×4); cover of the other sites: none; at the two atoms of one dimer (bare As and bare As))", "what_changes": "the crystal", "here": "InAs"}, {"series": "dissociative adsorption, as the face changes (reaction: Al(CH₃)₃(g) → Al(CH₃)₂* + CH₃*; crystal: InAs; cover of the other sites: none)", "what_changes": "the face", "here": "(001)-β2(2×4), at the two atoms of one dimer (bare As and bare As)"}, {"series": "dissociative adsorption, as the reaction changes (crystal: InAs; face: (001)-β2(2×4); cover of the other sites: none; at the two atoms of one dimer (bare As and bare As))", "what_changes": "the reaction", "here": "Al(CH₃)₃(g) → Al(CH₃)₂* + CH₃*"}, {"series": "dissociative adsorption, as the site changes (reaction: Al(CH₃)₃(g) → Al(CH₃)₂* + CH₃*; crystal: InAs; face: (001)-β2(2×4); cover of the other sites: none)", "what_changes": "the site", "here": "at the two atoms of one dimer (bare As and bare As)"}], "method": {"slab": "The slab has 7 atomic layers, and was built at the bulk's r²SCAN+rVV10 lattice constants. Its lowest two layers are held, as is the underside's ending of H on three dangling bonds in four. The top's reconstruction and cover were chosen, and weren't tested against others. For this record DFT relaxed all but the 56 held atoms of the slab's 124 (In₄₄As₅₆H₂₄), in a periodic cell of 17.20 by 17.20 Å at 90° (2.96 nm²) that is 27.5 Å high.", "dft": "Plane-wave PAW DFT in our DFT code, with a cutoff of 510 eV (around which the plane waves fade out), the single k-point (0.25, 0.25), Gaussian smearing of 0.02 eV and a dipole correction. Each gas is one molecule in a box, at the same cutoff. Structures were converged on r²SCAN+rVV10's own forces, to 0.03 eV/Å unless a doubt says otherwise, by our optimiser, in which a learned potential only chooses the next point. Each energy is then a single point with a search for lower electronic states, magnetic ones included. The values in HSE06-D3(BJ), rev-vdW-DF2 and RPBE are such single points on r²SCAN+rVV10's structures, and not those methods' own minima or saddles. RPBE has no dispersion term, so can put a state that dispersion binds, as it does a large adsorbed molecule, far too high.", "search": "Paths were searched with the potential PET-MAD (PET-MAD-S 1.6, learned from r²SCAN without spin), with D3(BJ) added. From 2 choices of reacting atoms it relaxed 112 poses with the bonds half made, tried to climb from 16 of them to saddles, and drove the bonds from 10 other starts, and found 9 paths, repeats included. 4 of the lowest paths were then tried in DFT. The record gives one that runs downhill from the gas if there is one, and otherwise the lowest, preferring those without side reactions. Each saddle has a negative curvature in DFT, and was followed down on both sides. A lower path, or another reaction altogether, may exist. Any barrier between the gas and the path's start wasn't searched for in DFT.", "zero_point_terms": "They are harmonic, from the vibrations of 19 atoms at and around the reacting bonds, with all the others held. Each is for r²SCAN+rVV10's own states, and needn't suit a method whose value is between others.", "warnings": "The optimiser's points go through the program's interface for dynamics, which can warn of a trajectory's energy whenever the search jumps to an unrelated structure. A real change of electronic state at a given structure shows against its single point, and is then listed as a doubt."}, "known_errors": ["This sort of step missed our check against measurements. Against 3 measured activation energies of hydrides' and HCl's sticking on Si(001) and Ge(001), with zero-point terms added and the lowest of our mechanisms for each, r²SCAN+rVV10 was off by 0.33 eV on average (98% of their mean size), and too low in each. On the same structures the error was 0.26 eV (77%) in HSE06-D3(BJ), 0.21 eV (62%) in rev-vdW-DF2, 0.19 eV (57%) in RPBE. An apparent activation energy of sticking is only a rough measure of the saddle's energy from the gas.", "In 94 random steps of this kind, a second search with two to four times the tries found a path more than 0.1 eV lower, or one with no barrier, in 6, where barriers averaged 1.0 eV. Six slower ones hadn't ended, and neither search can find a mechanism that wasn't among its routes.", "On our structures, mostly of non-metals, VASP's single points repeated 133 of r²SCAN+rVV10's barriers to 0.008 eV on average (1% of their mean size), and 159 reaction energies to 0.012 eV (1%). A finer k-mesh moved such values by under 0.01 eV on average (under 1%), and by 0.17 eV at most.", "Energies are electronic ones, extrapolated to no smearing, with no zero-point, thermal or entropy terms and no spin–orbit coupling. They hold for this slab and coverage, and the slab's size wasn't varied for this case."], "reacting_bonds": {"site_and_mechanism": "Al(CH₃)₂ goes to a surface As atom and CH₃ to the other", "bonds_to_form": ["Al125–As6", "C126–As4"], "bonds_to_break": ["Al125–C126"], "bonds_free_to_break_or_stay": ["As4–As6"]}, "outcome": "One saddle was found on the path.", "values": [{"quantity": "barrier", "definition": "The energy of the saddle less that of the path's start.", "eV": {"r²SCAN+rVV10": 1.43, "HSE06-D3(BJ)": 1.5, "rev-vdW-DF2": 1.2, "RPBE": 1.09}, "agreement": "The slab's 3 methods with dispersion span 0.30 eV, or 21% of r²SCAN+rVV10's value.", "zero_point_term_to_add_eV": {"r²SCAN+rVV10": -0.01}}, {"quantity": "saddle's energy from the gas", "definition": "The energy of the saddle less that of the reactants apart. It's negative where the saddle lies below the gas's level.", "eV": {"r²SCAN+rVV10": 0.41, "HSE06-D3(BJ)": 0.34, "rev-vdW-DF2": 0.47, "RPBE": 1.14}, "agreement": "The slab's 3 methods with dispersion agree on the sign, and span 0.13 eV, or 32% of r²SCAN+rVV10's value. RPBE, without dispersion, has the same sign as r²SCAN+rVV10.", "zero_point_term_to_add_eV": {"r²SCAN+rVV10": 0.04}}, {"quantity": "reverse barrier", "definition": "The energy of the saddle less that of the path's end.", "eV": {"r²SCAN+rVV10": 0.53, "HSE06-D3(BJ)": 0.63, "rev-vdW-DF2": 0.53, "RPBE": 0.47}, "agreement": "The slab's 3 methods with dispersion span 0.10 eV, or 19% of r²SCAN+rVV10's value.", "zero_point_term_to_add_eV": {"r²SCAN+rVV10": -0.04}}, {"quantity": "largest rise", "definition": "Each method's own largest rise from one state to a later one, between the reactants and the products, among the states that it calculated. In r²SCAN+rVV10 it's from the path's start to the saddle.", "eV": {"r²SCAN+rVV10": 1.43, "HSE06-D3(BJ)": 1.5, "rev-vdW-DF2": 1.2, "RPBE": 1.14}, "agreement": "The slab's 3 methods with dispersion span 0.30 eV, or 21% of r²SCAN+rVV10's value.", "zero_point_term_to_add_eV": {"r²SCAN+rVV10": -0.01}}, {"quantity": "adsorption energy", "definition": "The energy of the path's start less that of the reactants apart. It's negative where the gas binds, before it reacts. Only places near the reacting sites were searched.", "eV": {"r²SCAN+rVV10": -1.02, "HSE06-D3(BJ)": -1.16, "rev-vdW-DF2": -0.72, "RPBE": 0.04}, "agreement": "The slab's 3 methods with dispersion agree on the sign, and span 0.44 eV, or 43% of r²SCAN+rVV10's value. RPBE, without dispersion, has the opposite sign to r²SCAN+rVV10.", "zero_point_term_to_add_eV": {"r²SCAN+rVV10": 0.05}}, {"quantity": "reaction energy", "definition": "The energy of the path's end less that of the reactants apart. It's negative where the step releases energy. The product is the minimum in which this path ends, and may not be the lowest.", "eV": {"r²SCAN+rVV10": -0.12, "HSE06-D3(BJ)": -0.28, "rev-vdW-DF2": -0.06, "RPBE": 0.66}, "agreement": "The slab's 3 methods with dispersion agree on the sign, and span 0.22 eV, or 183% of r²SCAN+rVV10's value. RPBE, without dispersion, has the opposite sign to r²SCAN+rVV10.", "zero_point_term_to_add_eV": {"r²SCAN+rVV10": 0.08}}, {"quantity": "reaction energy to the lowest product found", "definition": "The same equation's energy, to the lowest product of a separate search over sites and conformers, which was built by rule and relaxed by DFT. No path to that product was calculated. This case's series take this value. Its route or site, before it relaxed: Al(CH₃)₂ goes to a surface As atom and CH₃ to the other. In it As4 is bonded to Al125, In14 and In13; As6 is bonded to C126, In17, Al125 and In16; Al125 is bonded to C130, C134, As4 and As6; C126 is bonded to H128, H127, H129 and As6.", "eV": {"r²SCAN+rVV10": -1.37, "HSE06-D3(BJ)": -1.62, "rev-vdW-DF2": -1.09, "RPBE": -0.42}, "agreement": "The slab's 3 methods with dispersion agree on the sign, and span 0.53 eV, or 39% of r²SCAN+rVV10's value. RPBE, without dispersion, has the same sign as r²SCAN+rVV10."}], "rate_constants": {"about": "log₁₀ of rates in s⁻¹ over one saddle at one site, by harmonic transition-state theory. Each takes its method's energies, and r²SCAN+rVV10's quantum vibrations of the atoms that the zero-point terms cover, with those under 50 cm⁻¹ raised to that. The spread is that of the methods with dispersion. It isn't the whole error, since tunnelling, other paths, anharmonic motion and the other atoms' entropy are left out. None is given where a barrier is too low for the theory, or from a molecule that the method binds by under 3kT. They haven't been checked against measurements, and aren't rates of growth or etching.", "tables": [{"of": "From the gas over the saddle. It's for a free site and an ideal gas at 1 Torr, and holds while adsorbed molecules mostly desorb again. None is given where they would mostly fill the site.", "rates": [{"celsius": 400, "log10_per_second": {"r²SCAN+rVV10": -3.4, "HSE06-D3(BJ)": -2.9, "rev-vdW-DF2": -3.9, "RPBE": -8.8}, "spread_in_decades": 1.0}, {"celsius": 550, "log10_per_second": {"r²SCAN+rVV10": -2.7, "HSE06-D3(BJ)": -2.3, "rev-vdW-DF2": -3.1, "RPBE": -7.1}, "spread_in_decades": 0.8}, {"celsius": 700, "log10_per_second": {"r²SCAN+rVV10": -2.2, "HSE06-D3(BJ)": -1.8, "rev-vdW-DF2": -2.5, "RPBE": -5.9}, "spread_in_decades": 0.7}]}, {"of": "From the path's start over the saddle. The molecule can desorb instead, so this doesn't rank gases by how readily they react.", "rates": [{"celsius": 400, "log10_per_second": {"r²SCAN+rVV10": 2.3, "HSE06-D3(BJ)": 1.8, "rev-vdW-DF2": 4.1, "RPBE": null}, "spread_in_decades": 2.3}, {"celsius": 550, "log10_per_second": {"r²SCAN+rVV10": 4.3, "HSE06-D3(BJ)": 3.8, "rev-vdW-DF2": 5.7, "RPBE": null}, "spread_in_decades": 1.9}, {"celsius": 700, "log10_per_second": {"r²SCAN+rVV10": 5.6, "HSE06-D3(BJ)": 5.3, "rev-vdW-DF2": 6.8, "RPBE": null}, "spread_in_decades": 1.5}]}, {"of": "Backwards from the path's end over the saddle.", "rates": [{"celsius": 400, "log10_per_second": {"r²SCAN+rVV10": 8.5, "HSE06-D3(BJ)": 7.7, "rev-vdW-DF2": 8.5, "RPBE": 8.9}, "spread_in_decades": 0.8}, {"celsius": 550, "log10_per_second": {"r²SCAN+rVV10": 9.2, "HSE06-D3(BJ)": 8.6, "rev-vdW-DF2": 9.2, "RPBE": 9.5}, "spread_in_decades": 0.6}, {"celsius": 700, "log10_per_second": {"r²SCAN+rVV10": 9.6, "HSE06-D3(BJ)": 9.1, "rev-vdW-DF2": 9.6, "RPBE": 9.9}, "spread_in_decades": 0.5}]}]}, "states": {"about": "All of these are r²SCAN+rVV10's, unless a key names another method. An atom's number is its place in the cell, and a bonded neighbour is any atom within about 1.3 times the sum of the covalent radii, which at a saddle can be a mere contact. Energies count from the surface before the step, with any arriving gas far away. An imaginary wavenumber is from DFT's curvature along a direction that the optimiser's model gave, so its size is a lower limit. Bader's charges are left out where their basins were doubtful, and on a slab with covalent bonds between like atoms, where their signs can mislead. Löwdin's are on another scale, and are too positive by the electrons that their orbitals miss, as their mean shows. A slab's gap and edges are those of the whole thin slab at its k-points, surface states and underside included, so they aren't the material's own. Those points omit Γ, so they can overstate even the slab's gap, and serve only to compare states. Where a molecule has no bound empty level, its LUMO is a state of its box. The dipole is the whole cell's, and is positive where its positive end is on top.", "in_order": [{"state": "the surface before the step", "is": "a minimum", "lengths_Å": {"As4–As6": 2.48}, "bonded_neighbours_Å": {"As4": "As6 2.48, In14 2.59, In13 2.71", "As6": "As4 2.48, In17 2.59, In16 2.72"}, "loewdin_charges_e": {"As4": -0.12, "As6": -0.12, "mean of all atoms": 0.03}, "gap_eV": {"r²SCAN+rVV10": 1.1, "HSE06-D3(BJ)": 1.47}, "band_edges_from_the_vacuum_eV": {"r²SCAN+rVV10": {"highest_filled": -5.26, "lowest_empty": -4.15}, "HSE06-D3(BJ)": {"highest_filled": -5.45, "lowest_empty": -3.98}}, "dipole_e_Å": -0.65}, {"state": "the arriving gas", "is": "a molecule of AlC₃H₉", "lengths_Å": {"Al125–C126": 1.95}, "bonded_neighbours_Å": {"Al125": "C134 1.95, C130 1.95, C126 1.95", "C126": "H128 1.09, H129 1.09, H127 1.10, Al125 1.95"}, "loewdin_charges_e": {"Al125": 1.21, "C126": -0.89, "mean of all atoms": 0.03}, "homo_lumo_gap_eV": {"r²SCAN+rVV10": 5.76, "HSE06-D3(BJ)": 6.41}}, {"state": "the path's start", "is": "a minimum", "energy_eV": -1.02, "lengths_Å": {"Al125–As6": 2.59, "C126–As4": 4.09, "Al125–C126": 1.95, "As4–As6": 2.47}, "bonded_neighbours_Å": {"As4": "As6 2.47, In14 2.59, In13 2.71", "As6": "As4 2.47, Al125 2.59, In17 2.66, In16 2.71", "Al125": "C126 1.95, C130 1.96, C134 2.12, As6 2.59, In17 2.92", "C126": "H128 1.09, H129 1.09, H127 1.10, Al125 1.95"}, "loewdin_charges_e": {"As4": -0.12, "As6": -0.15, "Al125": 0.95, "C126": -0.85, "mean of all atoms": 0.03}, "gap_eV": {"r²SCAN+rVV10": 1.13, "HSE06-D3(BJ)": 1.5}, "dipole_e_Å": -0.59, "other_bonds_since_the_reactants": "In17–Al125 and In17–C134 formed"}, {"state": "the saddle", "is": "a saddle", "energy_eV": 0.41, "lengths_Å": {"Al125–As6": 2.52, "C126–As4": 2.33, "Al125–C126": 2.17, "As4–As6": 2.46}, "angles_deg": {"C126–Al125–As6": 103, "As4–As6–Al125": 71, "Al125–C126–As4": 80, "As6–As4–C126": 101}, "imaginary_wavenumber_per_cm": 134, "bonded_neighbours_Å": {"As4": "C126 2.33, As6 2.46, In14 2.69, Al125 2.89", "As6": "As4 2.46, Al125 2.52, In17 2.60, In16 2.77", "Al125": "C130 1.95, C134 1.97, C126 2.17, As6 2.52, As4 2.89", "C126": "H128 1.09, H129 1.09, H127 1.11, Al125 2.17, As4 2.33"}, "loewdin_charges_e": {"As4": 0.1, "As6": -0.18, "Al125": 0.97, "C126": -0.72, "mean of all atoms": 0.03}, "gap_eV": {"r²SCAN+rVV10": 1.06, "HSE06-D3(BJ)": 1.38}, "dipole_e_Å": -0.2, "other_bonds_since_the_reactants": "In13–In14 formed, and As4–In13 parted"}, {"state": "the path's end", "is": "a minimum", "energy_eV": -0.12, "lengths_Å": {"Al125–As6": 2.44, "C126–As4": 1.99, "Al125–C126": 4.39, "As4–As6": 2.48}, "bonded_neighbours_Å": {"As4": "C126 1.99, As6 2.48, In14 2.75", "As6": "Al125 2.44, As4 2.48, In17 2.60, In16 2.74", "Al125": "C134 1.94, C130 1.94, As6 2.44", "C126": "H128 1.09, H129 1.09, H127 1.09, As4 1.99"}, "loewdin_charges_e": {"As4": 0.14, "As6": -0.2, "Al125": 0.99, "C126": -0.61, "mean of all atoms": 0.03}, "gap_eV": {"r²SCAN+rVV10": 1.01, "HSE06-D3(BJ)": 1.33}, "dipole_e_Å": -0.04, "other_bonds_since_the_reactants": "In13–In14 formed, and As4–In13 parted"}]}, "structures": {"about": "Positions in Å of the reacting groups and the atoms that hold them, with the vacuum along +z. The slab is periodic in its plane, so two bonded atoms may be printed a cell apart. The minima and saddles are r²SCAN+rVV10's.", "the path's start": "As4 8.66 7.30 16.24; As6 8.55 9.77 16.13; In13 6.55 6.69 14.66; In14 10.21 6.59 14.30; In16 6.46 10.54 14.60; In17 10.44 10.56 14.43; Al125 10.67 10.67 17.34; C126 11.06 9.42 18.78; H127 11.95 9.74 19.35; H128 10.23 9.35 19.49; H129 11.26 8.41 18.42; C130 10.22 12.57 17.54; H131 11.10 13.17 17.79; H132 9.80 13.00 16.62; H133 9.48 12.73 18.33; C134 12.31 10.45 16.02; H135 12.66 9.42 16.03; H136 12.79 10.94 15.16; H137 12.81 10.98 16.85", "the saddle": "As4 9.10 7.89 16.76; As6 8.68 10.23 16.12; In13 6.82 6.62 14.59; In14 9.81 6.67 14.47; In16 6.43 10.56 14.56; In17 10.36 10.64 14.17; Al125 10.70 10.13 17.63; C126 10.52 8.19 18.58; H127 11.54 8.57 18.78; H128 9.90 8.36 19.45; H129 10.70 7.12 18.47; C130 10.50 11.33 19.15; H131 11.31 11.19 19.88; H132 10.53 12.38 18.84; H133 9.56 11.18 19.68; C134 12.33 10.14 16.51; H135 12.38 9.35 15.75; H136 12.52 11.10 16.01; H137 13.20 9.99 17.15", "the path's end": "As4 9.90 8.31 17.01; As6 8.83 10.31 16.00; In13 6.78 6.52 14.52; In14 9.62 6.80 14.72; In16 6.51 10.47 14.57; In17 10.46 10.75 14.02; Al125 8.80 12.15 17.61; C126 11.76 8.99 16.91; H127 12.10 9.14 15.88; H128 11.85 9.92 17.47; H129 12.40 8.23 17.37; C130 7.02 12.87 17.87; H131 7.02 13.84 18.38; H132 6.47 12.99 16.93; H133 6.43 12.18 18.48; C134 10.45 12.60 18.53; H135 11.28 12.75 17.82; H136 10.35 13.51 19.12; H137 10.75 11.79 19.20"}, "run_times": ["relaxations with the learned potential PET-MAD and D3(BJ) (124 atoms): 26 s on 8 vCPUs (AMD EPYC).", "search for the step's paths with the learned potential PET-MAD and D3(BJ) (137 atoms): 3,156 s on 16 vCPUs (Intel Xeon).", "r²SCAN+rVV10 relaxation in our DFT code, with the learned potential PET-MAD choosing the steps, 11 runs (124 to 137 atoms): 107 to 1,260 s each on 16 vCPUs (AMD EPYC, Intel Xeon).", "r²SCAN+rVV10 single point in our DFT code, with a search for lower electronic states, 12 runs (124 to 137 atoms): 218 to 570 s each on 16 vCPUs (AMD EPYC, AMD EPYC 9755, Intel Xeon, Intel Xeon 6975P-C).", "r²SCAN+rVV10 relaxation of a molecule in our DFT code, with the learned potential PET-MAD choosing the steps (13 atoms): 23 s on 8 vCPUs (AMD EPYC).", "r²SCAN+rVV10 single point of a molecule in our DFT code, with a search for lower electronic states (13 atoms): 24 s on 8 vCPUs (AMD EPYC).", "r²SCAN+rVV10 search for saddles and their ends in our DFT code, with the learned potential PET-MAD choosing the steps (137 atoms): 10,575 s on 16 vCPUs (Intel Xeon).", "a run of our DFT code that needed more memory, 2 runs (137 atoms): 425 to 976 s each on 16 vCPUs (Intel Xeon, Intel Xeon 6975P-C).", "r²SCAN+rVV10 single point in our DFT code, with a search for lower electronic states, 2 runs (137 atoms): 160 to 374 s each on 32 vCPUs (AMD EPYC, Intel Xeon).", "search for the lowest product with the learned potential PET-MAD and D3(BJ) (137 atoms): 673 s on 16 vCPUs (AMD EPYC).", "rev-vdW-DF2 single point in our DFT code, with a search for lower electronic states, 2 runs (124 to 137 atoms): 139 to 381 s each on 16 vCPUs (AMD EPYC, Intel Xeon 6975P-C).", "RPBE single point in our DFT code, with a search for lower electronic states, 2 runs (124 to 137 atoms): 146 to 454 s each on 16 vCPUs (AMD EPYC, AMD EPYC 9755).", "HSE06-D3(BJ) single point in our DFT code, with a search for lower electronic states (137 atoms): 48 s on one H100.", "rev-vdW-DF2 single point of a molecule in our DFT code, with a search for lower electronic states (13 atoms): 16 s on 8 vCPUs (AMD EPYC).", "RPBE single point of a molecule in our DFT code, with a search for lower electronic states (13 atoms): 10 s on 8 vCPUs (AMD EPYC).", "HSE06-D3(BJ) single point of a molecule in our DFT code, with a search for lower electronic states (13 atoms): 24 s on 8 vCPUs (AMD EPYC).", "HSE06-D3(BJ) single point in our DFT code, with a search for lower electronic states (124 atoms): 46 s on one H200.", "rev-vdW-DF2 single points on 3 structures in our DFT code, with a search for lower electronic states (137 atoms): 2,352 s on 16 vCPUs (Intel Xeon).", "RPBE single points on 3 structures in our DFT code, with a search for lower electronic states (137 atoms): 562 s on 16 vCPUs (AMD EPYC).", "HSE06-D3(BJ) single points on 3 structures in our DFT code, with a search for lower electronic states (137 atoms): 135 s on one H100.", "r²SCAN+rVV10 force constants by finite differences in our DFT code, 4 runs (124 to 137 atoms): 924 to 4,034 s each on 16 vCPUs (AMD EPYC).", "r²SCAN+rVV10 force constants by finite differences in our DFT code (13 atoms): 209 s on 8 vCPUs (AMD EPYC)."]}